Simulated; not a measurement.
{"material": "amorphous Hf₆₈La₁₉Al₇Zr₆ oxide", "family": "amorphous high-κ oxides", "design": {"base": "Hf", "second": "Al", "second_percent": 7, "third": "Zr", "third_percent": 6, "fourth": "La", "fourth_percent": 19, "nitrogen": 0}, "nominal_atomic_percent": {"Al": 2.44, "Hf": 23.69, "La": 6.62, "O": 65.16, "Zr": 2.09}, "method": "One cell of this glass, which learned potentials quenched from the melt and DFT then relaxed. One cell's values scatter about the glass's. Springs kept the hot anions from pairing. So fast a quench leaves more disorder than a real glass has, and the composition may really crystallise or unmix. VASP then calculated the cells in r²SCAN+rVV10 at one k-point, without spin. A cell counts as relaxed if no force is over 0.15 eV/Å. A learned potential proposes how the ions follow a strain or a field, and directions in which it slides are pinned. That can leave one cell's modulus a fifth too high. The moduli are Voigt's averages, an upper bound. Neighbours are counted within 1.32 times the cation's usual distance to its three nearest anions, and their means are over the cations. The mean bond length averages each kind of bond's median. The formation energy is from the elements' crystals and molecules, whose runs had their own cutoff and k-meshes, with no correction. The electrons' responses are plain r²SCAN's. The spectrum is of independent electrons on a finer mesh, with the empty bands raised by HSE06's shift. Tauc's line is fitted where α is 30,000 to 200,000 per cm, and no gap is given where it ends well below the cells' lowest transitions. The index is at 633 nm, from ε∞ in a finite field, with that spectrum's dispersion.", "check_against_measurements": {"summary": "Against measurements on dense films and bulk glasses of oxides and oxynitrides, this method's mean error, and its root-mean-square error in a change, were: density 1% low and 5% (45 cases); Young's modulus 18% low and 21% (29 cases); index 1% high and 3% (34 cases); dielectric constant κ 3% low and 37% (76 cases); Tauc gap 13% low and 23% (31 cases, and 1 with no value). Over amorphous materials of all sorts, they were 1% high and 2% for 50 bond lengths, and 1% high and 13% for 53 coordination numbers. No formation energy or thermal conductivity was compared.", "properties": {"density": {"bar": "met", "least_change_taken_as_resolved": "12%"}, "Young's modulus": {"bar": "missed, with an error in a change of 21% (23% among films), against a bar of 11% and 64% for predicting no change", "least_change_taken_as_resolved": "26%"}, "refractive index": {"bar": "missed, with an error in a change of 4.1% among films, against a bar of 3.5% and 19% for predicting no change", "least_change_taken_as_resolved": "7%"}, "dielectric constant κ": {"bar": "missed, with an error in a change of 37% (45% among films), against a bar of 15% and 90% for predicting no change", "least_change_taken_as_resolved": "57%"}, "Tauc gap": {"bar": "missed, with an error in a change of 23%, against a bar of 9% and 39% for predicting no change", "least_change_taken_as_resolved": "26%"}, "mean bond length": {"bar": "missed, with an error in a change of 2.7% among films, against a bar of 2% and 22% for predicting no change", "least_change_taken_as_resolved": "4%"}, "mean coordination number": {"bar": "missed, with an error in a change of 13% (15% among films), against a bar of 10% and 69% for predicting no change", "least_change_taken_as_resolved": "17%"}}}, "atoms_in_the_cell": {"Al": 2, "Hf": 24, "La": 6, "O": 66, "Zr": 3}, "density_g_per_cm3": 8.507, "youngs_modulus_gpa": 144.769, "mean_coordination": 6.514, "mean_bond_length_angstrom": 2.192, "formation_energy_ev_per_atom": -3.726, "bulk_modulus_gpa": 131.968, "shear_modulus_gpa": 54.955, "failures": [], "structure_from_the_learned_potential": {"cubic_cell_side_angstrom": 10.857, "positions_angstrom": {"Al": [[5.672, 7.97, 1.164], [4.443, 4.622, 3.894]], "Hf": [[8.542, 3.434, 4.299], [7.315, 9.17, 8.967], [6.393, 3.387, 1.31], [7.368, 6.437, 3.355], [0.938, 9.913, 0.183], [1.115, 4.882, 3.303], [5.768, 6.685, 6.262], [10.06, 5.702, 5.973], [6.957, 0.448, 2.248], [1.787, 10.346, 5.244], [4.577, 0.194, 7.597], [9.327, 0.913, 10.533], [10.263, 0.762, 3.278], [2.707, 7.965, 2.117], [4.727, 9.242, 4.097], [10.661, 8.202, 3.834], [4.933, 4.04, 8.207], [2.368, 6.881, 5.826], [1.768, 2.05, 9.903], [5.927, 1.852, 5.236], [10.574, 8.474, 7.706], [8.712, 4.111, 8.867], [3.407, 4.89, 0.401], [9.565, 3.798, 1.076]], "La": [[10.132, 1.577, 7.156], [3.144, 1.682, 2.476], [9.711, 7.158, 0.41], [4.468, 10.611, 10.765], [2.482, 3.177, 6.026], [7.97, 9.692, 5.474]], "O": [[8.283, 5.549, 4.975], [2.406, 6.864, 7.871], [9.651, 7.797, 5.785], [4.665, 7.694, 2.654], [9.363, 1.562, 4.991], [1.303, 5.137, 6.559], [1.404, 0.512, 3.548], [4.476, 5.008, 6.568], [2.171, 8.389, 4.125], [4.35, 2.906, 4.458], [2.786, 8.766, 0.227], [9.068, 9.828, 7.685], [5.32, 4.187, 10.468], [0.901, 3.086, 8.358], [6.568, 8.061, 4.485], [2.407, 5.952, 1.991], [4.694, 4.27, 2.147], [6.903, 4.79, 8.349], [4.74, 2.313, 7.064], [6.809, 8.174, 7.188], [3.417, 1.213, 9.025], [2.081, 6.139, 10.25], [10.447, 4.221, 4.594], [2.256, 0.541, 0.473], [2.432, 3.162, 0.648], [5.913, 0.03, 3.969], [5.782, 5.613, 4.399], [4.229, 7.754, 5.706], [0.314, 0.427, 9.511], [3.742, 9.402, 8.513], [0.612, 6.51, 4.555], [10.669, 2.516, 0.089], [8.538, 10.542, 3.128], [1.416, 1.047, 6.381], [1.299, 8.773, 6.531], [0.631, 8.462, 1.847], [2.927, 5.368, 4.476], [0.162, 8.533, 9.73], [8.695, 2.138, 8.976], [7.837, 4.434, 0.006], [5.808, 8.367, 10.191], [9.549, 4.062, 7.103], [7.001, 6.803, 1.3], [7.277, 3.067, 5.822], [3.786, 10.495, 5.618], [9.066, 7.529, 2.925], [8.089, 7.227, 9.562], [7.965, 1.884, 0.898], [10.446, 6.509, 7.894], [3.571, 9.993, 2.635], [5.372, 1.593, 1.241], [9.789, 2.63, 2.699], [7.834, 4.498, 2.547], [6.026, 10.757, 8.986], [6.098, 9.658, 1.549], [10.43, 0.065, 1.272], [1.831, 3.129, 3.65], [4.553, 6.643, 0.281], [10.549, 9.986, 4.696], [5.067, 6.406, 8.523], [10.607, 5.285, 1.825], [8.441, 9.995, 10.42], [6.323, 0.267, 6.452], [3.109, 4.149, 9.052], [10.21, 4.992, 9.979], [6.898, 2.299, 3.333]], "Zr": [[6.447, 6.142, 10.07], [1.141, 5.21, 8.685], [3.55, 7.595, 9.35]]}}, "structure_relaxed_by_dft": {"cubic_cell_side_angstrom": 10.826, "positions_angstrom": {"Al": [[5.646, 7.933, 1.161], [4.425, 4.613, 3.877]], "Hf": [[8.522, 3.427, 4.291], [7.298, 9.149, 8.932], [6.38, 3.378, 1.3], [7.338, 6.418, 3.337], [0.947, 9.885, 0.179], [1.104, 4.868, 3.283], [5.758, 6.633, 6.269], [10.027, 5.692, 5.954], [6.946, 0.439, 2.24], [1.787, 10.303, 5.24], [4.565, 0.201, 7.564], [9.311, 0.902, 10.504], [10.249, 0.77, 3.266], [2.697, 7.953, 2.127], [4.75, 9.199, 4.084], [10.634, 8.187, 3.828], [4.903, 4.015, 8.199], [2.376, 6.857, 5.811], [1.77, 2.055, 9.884], [5.91, 1.855, 5.212], [10.534, 8.44, 7.688], [8.676, 4.116, 8.82], [3.388, 4.879, 0.408], [9.536, 3.783, 1.051]], "La": [[10.111, 1.563, 7.149], [3.15, 1.671, 2.478], [9.656, 7.157, 0.434], [4.467, 10.581, 10.725], [2.459, 3.171, 6.008], [7.966, 9.68, 5.446]], "O": [[8.254, 5.54, 4.961], [2.381, 6.857, 7.854], [9.631, 7.789, 5.77], [4.654, 7.633, 2.652], [9.31, 1.549, 4.978], [1.291, 5.128, 6.535], [1.415, 0.498, 3.542], [4.407, 4.998, 6.566], [2.154, 8.364, 4.126], [4.332, 2.898, 4.433], [2.777, 8.738, 0.227], [9.042, 9.816, 7.68], [5.298, 4.164, 10.426], [0.897, 3.078, 8.326], [6.564, 8.043, 4.461], [2.397, 5.942, 1.983], [4.687, 4.263, 2.137], [6.86, 4.779, 8.294], [4.714, 2.306, 7.027], [6.791, 8.147, 7.17], [3.429, 1.228, 9.003], [2.066, 6.129, 10.23], [10.426, 4.205, 4.585], [2.261, 0.546, 0.465], [2.424, 3.154, 0.668], [5.913, 0.037, 3.96], [5.761, 5.589, 4.407], [4.229, 7.725, 5.686], [0.313, 0.422, 9.472], [3.726, 9.387, 8.484], [0.607, 6.492, 4.532], [10.664, 2.502, 0.085], [8.539, 10.499, 3.098], [1.428, 1.036, 6.38], [1.293, 8.741, 6.523], [0.625, 8.459, 1.852], [2.91, 5.35, 4.447], [0.155, 8.505, 9.707], [8.676, 2.147, 8.967], [7.807, 4.431, 10.811], [5.79, 8.352, 10.165], [9.508, 4.03, 7.057], [6.991, 6.778, 1.283], [7.238, 3.091, 5.806], [3.792, 10.463, 5.584], [9.041, 7.494, 2.923], [8.068, 7.202, 9.512], [7.968, 1.903, 0.901], [10.386, 6.476, 7.872], [3.564, 9.933, 2.622], [5.375, 1.575, 1.224], [9.777, 2.633, 2.691], [7.809, 4.485, 2.532], [6.014, 10.732, 8.955], [6.076, 9.606, 1.579], [10.42, 0.083, 1.269], [1.821, 3.11, 3.628], [4.546, 6.617, 0.276], [10.524, 9.975, 4.7], [5.044, 6.397, 8.488], [10.563, 5.278, 1.815], [8.403, 9.96, 10.427], [6.318, 0.269, 6.438], [3.082, 4.131, 9.053], [10.175, 4.966, 9.951], [6.878, 2.293, 3.318]], "Zr": [[6.424, 6.123, 10.035], [1.129, 5.197, 8.668], [3.532, 7.582, 9.323]]}}, "run_times": ["melt and quench on the learned potential PET-MAD-S 1.6 (with VASP's single points, to correct its pressure), 6 runs (98 to 103 atoms): 6,865 to 13,785 s each on 4 vCPUs (AMD EPYC).", "r²SCAN+rVV10 relaxation in VASP, 6 runs (98 to 103 atoms): 817 to 6,645 s each on 16 vCPUs (AMD EPYC).", "r²SCAN response to a field in VASP, 4 runs (98 to 103 atoms): 1,812 to 3,550 s each on 16 vCPUs (AMD EPYC, Intel Xeon).", "r²SCAN+rVV10 force constants in VASP, 4 runs (98 to 103 atoms): 529 to 1,631 s each on 16 vCPUs (AMD EPYC, Intel Xeon).", "r²SCAN+rVV10 elastic constants in VASP, 6 runs (98 to 103 atoms): 1,655 to 2,776 s each on 16 vCPUs (AMD EPYC, Intel Xeon).", "HSE06 levels in VASP, 4 runs (98 to 103 atoms): 281 to 408 s each on 16 vCPUs (AMD EPYC, Intel Xeon).", "r²SCAN optical spectrum in VASP, 4 runs (98 to 103 atoms): 815 to 1,125 s each on 16 vCPUs (AMD EPYC, Intel Xeon)."]}